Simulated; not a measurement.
{"series": "Exchange of hydroxide, oxide or water for C₂H₅NO₂, to give M(VI) with 2 × glycinate, at a net charge of −1", "what_changes": "the element M", "about": "These values are gathered from the members' own records, and the series may have further members that aren't given here. A pair of members is compared in the methods that have both. The methods disagree on it if two put it in opposite orders, each by more than any stated margin, and it's otherwise too close to tell if one is within that margin. Signs are counted likewise. A percentage is null where the mean size is within the margin. Agreement between methods doesn't show that they're right.", "quantities": [{"quantity": "log₁₀ K of exchange, with 12 outer waters", "methods_and_checks": ["Single points in def2-TZVPD and SMD water, with any CCSD(T) in a local approximation (DLPNO) and near its basis limit, on B3LYP-D4's structures and vibrations of the lowest forms that a learned potential proposed, at 25 °C. Any CCSD(T) has ωB97M-V's outer waters. All methods share their arrangements, which scatter by about 6 kJ/mol a solute, so small differences between members may be chance. We found too few measured constants of this sort to check it. As a rough guide, this is the check of our binding constants. Against 553 binding constants that were measured, or follow from measured constants, ωB97M-V's values with 12 outer waters were 2.5 powers of ten off on average (50% of their mean size), with a mean error of +1.8.", {"for": ["Mo", "W"], "about": "The local approximation can err more for a metal's oxo ions than for other species. On seven such reactions it was within 0.04 eV of canonical CCSD(T) for four, and off by 1.0, 2.2 and 2.3 powers of ten for the rest, the last being for HMnO₄'s pKa with no outer waters, which it puts at −2.0 against the canonical −4.3 (about 50% off)."}], "members": [{"member": "Mo", "note": "[MoO₃(C₂H₄NO₂)(H₂O)]⁻ + C₂H₅NO₂ ⇌ [MoO₃(C₂H₄NO₂)(C₂H₅NO₂)]⁻ + H₂O.", "ωB97M-V": 0.4, "PBE0-D3(BJ)": -0.3, "r²SCAN-D4": -1.0, "CCSD(T)": -0.3}, {"member": "Te", "note": "[TeO(C₂H₄NO₂)(OH)₄]⁻ + C₂H₅NO₂ ⇌ [TeO₂(C₂H₄NO₂)₂(OH)]⁻ + 2 H₂O.", "ωB97M-V": -7.2, "PBE0-D3(BJ)": -5.4, "r²SCAN-D4": -5.9, "CCSD(T)": -5.9}, {"member": "W", "note": "[WO₂(C₂H₄NO₂)(OH)₂]⁻ + C₂H₅NO₂ ⇌ [WO₃(C₂H₄NO₂)(C₂H₅NO₂)]⁻ + H₂O.", "ωB97M-V": -0.1, "PBE0-D3(BJ)": -0.2, "r²SCAN-D4": -0.4, "CCSD(T)": 0.9}], "agreement": {"margin": 0.5, "all methods": {"on_each_member's_sign": {"agree": 1, "disagree": 0, "too_close_to_tell": 2}, "on_each_pair's_order": {"agree": 2, "disagree": 0, "too_close_to_tell": 1}}, "PBE0-D3(BJ) against ωB97M-V": {"on_each_member's_sign": {"agree": 1, "disagree": 0, "too_close_to_tell": 2}, "on_each_pair's_order": {"agree": 2, "disagree": 0, "too_close_to_tell": 1}, "mean_difference": 0.333, "mean_absolute_difference_as_percent_of_the_mean_size": 33.8, "mean_absolute_difference_in_changes_between_members_as_percent_of_their_mean_size": 32.9}, "r²SCAN-D4 against ωB97M-V": {"on_each_member's_sign": {"agree": 1, "disagree": 0, "too_close_to_tell": 2}, "on_each_pair's_order": {"agree": 2, "disagree": 0, "too_close_to_tell": 1}, "mean_difference": -0.133, "mean_absolute_difference_as_percent_of_the_mean_size": 39.0, "mean_absolute_difference_in_changes_between_members_as_percent_of_their_mean_size": 35.5}, "CCSD(T) against ωB97M-V": {"on_each_member's_sign": {"agree": 1, "disagree": 0, "too_close_to_tell": 2}, "on_each_pair's_order": {"agree": 2, "disagree": 0, "too_close_to_tell": 1}, "mean_difference": 0.533, "mean_absolute_difference_as_percent_of_the_mean_size": 39.0, "mean_absolute_difference_in_changes_between_members_as_percent_of_their_mean_size": 26.3}}}, {"quantity": "log₁₀ K of exchange, with no outer waters", "methods_and_checks": ["Single points in def2-TZVPD and SMD water, with any CCSD(T) in a local approximation (DLPNO) and near its basis limit, on B3LYP-D4's structures and vibrations of the lowest forms that a learned potential proposed, at 25 °C. Each species' form was chosen by ωB97M-V, allowing for outer waters, and so needn't be its lowest without them, or in another method. We found too few measured constants of this sort to check it. As a rough guide, this is the check of our binding constants. Against 553 binding constants that were measured, or follow from measured constants, ωB97M-V's values with no outer waters were 9.3 powers of ten off on average (185% of their mean size), with a mean error of +9.3.", {"for": ["Mo", "W"], "about": "The local approximation can err more for a metal's oxo ions than for other species. On seven such reactions it was within 0.04 eV of canonical CCSD(T) for four, and off by 1.0, 2.2 and 2.3 powers of ten for the rest, the last being for HMnO₄'s pKa with no outer waters, which it puts at −2.0 against the canonical −4.3 (about 50% off)."}], "members": [{"member": "Mo", "note": "[MoO₃(C₂H₄NO₂)(H₂O)]⁻ + C₂H₅NO₂ ⇌ [MoO₃(C₂H₄NO₂)(C₂H₅NO₂)]⁻ + H₂O.", "ωB97M-V": 1.1, "PBE0-D3(BJ)": 1.5, "r²SCAN-D4": 1.4, "LC-ωPBE-D3(BJ)": 1.4, "CCSD(T)": 0.4}, {"member": "Te", "note": "[TeO(C₂H₄NO₂)(OH)₄]⁻ + C₂H₅NO₂ ⇌ [TeO₂(C₂H₄NO₂)₂(OH)]⁻ + 2 H₂O.", "ωB97M-V": -7.0, "PBE0-D3(BJ)": -5.9, "r²SCAN-D4": -6.8, "LC-ωPBE-D3(BJ)": -7.1, "CCSD(T)": -5.6}, {"member": "W", "note": "[WO₂(C₂H₄NO₂)(OH)₂]⁻ + C₂H₅NO₂ ⇌ [WO₃(C₂H₄NO₂)(C₂H₅NO₂)]⁻ + H₂O.", "ωB97M-V": -1.2, "PBE0-D3(BJ)": -0.5, "r²SCAN-D4": -0.6, "LC-ωPBE-D3(BJ)": -1.1, "CCSD(T)": -0.2}], "agreement": {"margin": 0.5, "all methods": {"on_each_member's_sign": {"agree": 1, "disagree": 0, "too_close_to_tell": 2}, "on_each_pair's_order": {"agree": 3, "disagree": 0}}, "PBE0-D3(BJ) against ωB97M-V": {"on_each_member's_sign": {"agree": 2, "disagree": 0, "too_close_to_tell": 1}, "on_each_pair's_order": {"agree": 3, "disagree": 0}, "mean_difference": 0.733, "mean_absolute_difference_as_percent_of_the_mean_size": 23.7, "mean_absolute_difference_in_changes_between_members_as_percent_of_their_mean_size": 8.6}, "r²SCAN-D4 against ωB97M-V": {"on_each_member's_sign": {"agree": 3, "disagree": 0}, "on_each_pair's_order": {"agree": 3, "disagree": 0}, "mean_difference": 0.367, "mean_absolute_difference_as_percent_of_the_mean_size": 11.8, "mean_absolute_difference_in_changes_between_members_as_percent_of_their_mean_size": 4.9}, "LC-ωPBE-D3(BJ) against ωB97M-V": {"on_each_member's_sign": {"agree": 3, "disagree": 0}, "on_each_pair's_order": {"agree": 3, "disagree": 0}, "mean_difference": 0.1, "mean_absolute_difference_as_percent_of_the_mean_size": 5.4, "mean_absolute_difference_in_changes_between_members_as_percent_of_their_mean_size": 4.9}, "CCSD(T) against ωB97M-V": {"on_each_member's_sign": {"agree": 1, "disagree": 0, "too_close_to_tell": 2}, "on_each_pair's_order": {"agree": 3, "disagree": 0}, "mean_difference": 0.567, "mean_absolute_difference_as_percent_of_the_mean_size": 33.3, "mean_absolute_difference_in_changes_between_members_as_percent_of_their_mean_size": 25.9}}}, {"quantity": "the product's shortest bond from the centre to that ligand, in Å", "methods_and_checks": ["B3LYP-D4 in C-PCM water, with no outer waters. Each species' form was chosen by ωB97M-V, allowing for outer waters, and so needn't be its lowest without them, or in another method."], "members": [{"member": "Mo", "note": "In [MoO₃(C₂H₄NO₂)(C₂H₅NO₂)]⁻.", "B3LYP-D4": 2.172}, {"member": "Te", "note": "In [TeO₂(C₂H₄NO₂)₂(OH)]⁻.", "B3LYP-D4": 2.148}, {"member": "W", "note": "In [WO₃(C₂H₄NO₂)(C₂H₅NO₂)]⁻.", "B3LYP-D4": 2.152}]}]}